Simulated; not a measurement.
{"property": "capture of carriers at a defect's level", "host": "wurtzite GaN", "formula": "GaN", "space_group": "P6_3mc", "defect": "Be on a site of Ga next to Mg on a site of Ga", "symbol": "Be_Ga–Mg_Ga", "level": "(-1/-2)", "series": ["Capture at the levels of Be_Ga–Mg_Ga in wurtzite GaN", "Capture at the (-1/-2) level of Be_Ga in wurtzite GaN, alone and with a neighbouring defect", "Capture at the (-1/-2) level of Mg_Ga in wurtzite GaN, alone and with a neighbouring defect"], "method": "Every value is calculated by DFT, and not measured, in our plane-wave PAW DFT code. Each is under its method's name: the screened hybrid HSE06; DD-r²SCAN, which is r²SCAN with a share of 1/ε∞ = 0.184 of unscreened exact exchange; the middle-range hybrid HISS; or plain r²SCAN, whose gap is too narrow. The cell has 156 sites, on r²SCAN's lattice, with one mean-value k-point and smooth cutoffs centred on 480 eV (HSE06 and HISS) and 510 eV (DD-r²SCAN and r²SCAN). Each charge's start came from a search of many sites, shapes and spins in r²SCAN and HSE06, on an earlier build. HSE06 relaxed those starts. To find two states that a downhill path joins, one charge's structure is then given the other charge and relaxed. Each method relaxed both states at those spins, and followed each along the line through the minima, with closed shells kept unpolarised. Lower electronic states were searched for at both minima's structures, and not at the other points. The points take a looser SCF tolerance than the default, which moved a test's energy by under 0.2 meV. Where the carrier leaves its orbital on the defect, the difference of the two curves is extended as a straight line. Levels have Kumagai and Oba's correction (Phys. Rev. B 89, 195205), and count from that method's own band edges. The ions beyond the cell are added, as a second vibration that a point charge displaces, to the relaxation energies, Huang–Rhys factors, light, barriers and cross-sections. Cross-sections follow Alkauskas, Yan and Van de Walle (Phys. Rev. B 90, 075202), on each method's anharmonic curves. All take HSE06's electron–phonon coupling with the bands within 26 meV of the edge, uncorrected for the cell's charge, and a point charge's Sommerfeld factor at HSE06's harmonic mean mass. That analysis is by our own code. There is no spin–orbit coupling, dispersion term, vibrational entropy or narrowing of the gap by vibrations.", "lab_check": {"result": "This kind missed most of the marks that were set before it was compared with measurements. Only its levels passed. The figures are HSE06's, mostly for Si, Ge and GaN, and no gate oxide or silicon nitride was checked.", "levels": "Passed in HSE06 and DD-r²SCAN, and missed in the other two. 55 of 57 were found, and missed by 0.13 eV on average (10% of the gap), and by up to 0.67. DD-r²SCAN's missed by 0.13, HISS's by 0.18 and r²SCAN's by 0.28. Differences within a host missed by 0.14 eV, which is 90% of their mean size, though those over 0.2 eV had the right sign in 93% of pairs. The only three in oxides (Ga₂O₃ and ZnO) were all about 0.4 eV too shallow (34 to 71% of their depth). HSE06's gaps of GaN and AlN are 8% too narrow, and the other hybrids' 5 to 16% too wide. Oxides' gaps may be further off.", "relaxation_energies": "Missed. 20 were too large by 0.17 eV on average (53% of the measured mean), as an offset and not a factor, and the other hybrids' were larger still. In GaN about 0.07 eV of that comes from how the measured ones are defined. Changes within a host were good to 28%, and those over 0.1 eV had the right sign in 96% of pairs. Ten phonon energies were 37% too low, largely as they leave out the ions beyond the cell.", "light": "Missed. All 16 energies were too low, by 0.45 eV on average (17%; DD-r²SCAN's missed by 12% and HISS's by 11%) and by up to 1.3 in ZnO, though changes over 0.2 eV within a host all had the right sign. Ten widths in GaN were within 11% on average, but their order was unreliable.", "cross_sections": "Missed badly. 30 of 44 got a value. The 16 that release under three times their relaxation energy were off by a median factor of 10, and by up to 10⁵. The other 14 were off by a median factor of about 6,000, and by up to 10¹⁰ or more, nearly all too low, as were all 7 at attractive centres.", "barriers": "Missed. The cross-sections' own had a value for only 11, which missed by 0.02 eV on average, or as much as their size. Of the 16 classical barriers on the curves, 8 were under 0.1 eV, and the rest were 0.12 to 2.3 eV. So a high barrier or a small cross-section here doesn't show that the real capture is slow."}, "known_error": "A random sample, of 69 levels of 25 defects, was repeated in HSE06 in a cell about twice as large, at one k-point. In gaps over 2 eV the levels moved by 0.3% of the gap on average, the relaxation energies by 1.5% of their mean and the barriers by 5% of theirs. In narrower gaps those were 1.3%, 7% and 27%, the last mostly in a few cases. Cross-sections typically moved under twofold, but at worst by over 10⁵ (in Ge). By the later, fuller set of those repeats, about one in nine distances between the minima, and one in seven Huang–Rhys factors, moved by 10% or more. Searching 26 crossings in all coordinates changed their barriers by about 20% of their mean, and lowered 5 by over 0.1 eV. In a small cell, VASP's HSE06 repeated 172 sums of the two relaxation energies to 0.3% of their mean in the wider gaps, and to 0.5% in the narrower. In one more it ended in another electronic state, and was 55% higher. A barrier that rests on an extended curve is rough. Searching 61 defects again, with three times the random moves, found a lower state at 7 of their 183 stable charges (4%).", "definitions": "Q is the mass-weighted distance along the straight line from the higher charge's minimum (x = 0) to the lower's (x = 1). A charge's relaxation energy is its energy at the other's structure above its own minimum. Its phonon energy is from the cell's curvature along Q about that minimum, and its Huang–Rhys factor counts the phonons in its relaxation. A barrier on the curves is the least classical energy at which the two states meet, with the carrier at its band's edge. Tunnelling or a crossing off the line can make a real activation energy far lower, and a repulsive centre's field adds to it. Marcus's is (released − λ)²/4λ, for the mean relaxation energy λ, where the two are within twofold. A capture is inverted if it releases more than the final charge's relaxation energy. Light's energies are vertical ones, between the level and that band's edge. They're given where they lie in the gap and both charges keep the carrier on the defect, and don't show that it glows. A width is at half height, for a Gaussian. It takes one vibration along the line for all those in the cell, and so is narrower than they would give wherever soft and stiff ones both take part. A cross-section is for direct capture by many phonons alone, into one final structure, and is the coefficient over √(3kT/m), with the density-of-states mass. It leaves out capture through excited or hydrogen-like states, other vibrations, Auger capture and light, so a real one can be far larger. The carrier is taken to be in its band, though many oxides trap holes by themselves. A host's atom between the sites, with an empty site beside it, has sometimes just swung aside by about 1 Å, with its bonds whole. A small v is a vacancy.", "notes_with_values_in_HSE06_unless_they_name_another_method": ["Some of these results are doubtful; see the notes after them."], "band_gap_eV": {"HSE06": 3.21, "DD-r²SCAN": 3.69, "HISS": 4.06, "r²SCAN": 2.36}, "level_above_valence_band_eV": {"HSE06": 0.93, "DD-r²SCAN": 1.2, "HISS": 1.31, "r²SCAN": 0.55}, "distance_between_the_minima_u½Å": {"HSE06": 1.43, "DD-r²SCAN": 1.52, "HISS": 1.66, "r²SCAN": 0.74}, "longest_move_of_an_atom_Å": {"HSE06": 0.12, "DD-r²SCAN": 0.13, "HISS": 0.15, "r²SCAN": 0.07}, "part_of_each_relaxation_energy_from_ions_beyond_the_cell_eV": 0.14, "states": [{"charge": -1, "net_spin_μB": 1, "structure_in_HSE06": "One Be lies on a 4-fold site of Ga, with 4 N at 1.79 to 1.83 Å. One Mg lies on a 4-fold site of Ga, with 4 N at 2.01 to 2.21 Å. Those two atoms are 3.22 Å apart.", "relaxation_is_a_rough_one_from_an_extended_curve_in": "HSE06, DD-r²SCAN and r²SCAN", "relaxation_energy_eV": {"HSE06": 0.49, "DD-r²SCAN": 0.56, "HISS": 0.75, "r²SCAN": 0.21}, "phonon_energy_meV": {"HSE06": 41, "DD-r²SCAN": 42, "HISS": 44, "r²SCAN": 31}, "Huang_Rhys_factor": {"HSE06": 10.0, "DD-r²SCAN": 12.0, "HISS": 16.0, "r²SCAN": 3.8}}, {"charge": -2, "net_spin_μB": 0, "structure_in_HSE06": "One Be lies on a 4-fold site of Ga, with 4 N at 1.75 to 1.86 Å. One Mg lies on a 4-fold site of Ga, with 4 N at 2.03 to 2.07 Å. Those two atoms are 3.11 Å apart.", "relaxation_energy_eV": {"HSE06": 0.69, "DD-r²SCAN": 0.75, "HISS": 0.89, "r²SCAN": 0.29}, "phonon_energy_meV": {"HSE06": 49, "DD-r²SCAN": 49, "HISS": 50, "r²SCAN": 48}, "Huang_Rhys_factor": {"HSE06": 13.0, "DD-r²SCAN": 14.0, "HISS": 16.0, "r²SCAN": 4.6}}], "electron_capture": {"reaction": "Be_Ga–Mg_Ga(-1) + e⁻ → Be_Ga–Mg_Ga(-2)", "centre": "repulsive", "energy_released_eV": {"HSE06": 2.28, "DD-r²SCAN": 2.49, "HISS": 2.75, "r²SCAN": 1.82}, "barrier_rests_on_an_extended_curve_in": "r²SCAN", "barrier_on_the_curves_eV": {"r²SCAN": "0.9 to 1.5, by where the extension begins"}, "Marcus's_barrier_eV": {"HSE06": 1.21, "DD-r²SCAN": 1.28, "HISS": 1.13, "r²SCAN": 2.47}, "emitted_light_eV": {"HSE06": 1.59, "DD-r²SCAN": 1.74, "HISS": 1.86, "r²SCAN": 1.53}, "its_width_at_0_K_eV": {"HSE06": 0.48, "DD-r²SCAN": 0.49, "HISS": 0.52, "r²SCAN": 0.36}, "absorbed_light_that_frees_the_carrier_eV": {"HISS": 3.5}, "doubts_on_the_cross_section": "In HSE06 the capture releases over three times its relaxation energy, where one vibration gives far too little, and other routes usually take over.", "direct_multiphonon_cross_section_at_300_K_cm²": {"HSE06": 1.3e-24, "DD-r²SCAN": "under 1e-24", "HISS": "under 1e-24"}, "in_HSE06": {"coupling_eV_per_u½Å": 0.017, "coupling_taken_at": "Be_Ga–Mg_Ga(-1)", "Sommerfeld_factor_at_300_K": 0.034, "coefficient_at_300_K_cm³_per_s": 3.5e-17, "cross_section_cm²": {"150 K": "under 1e-24", "450 K": 2.6e-23}}}, "hole_capture": {"reaction": "Be_Ga–Mg_Ga(-2) + h⁺ → Be_Ga–Mg_Ga(-1)", "centre": "attractive", "energy_released_eV": {"HSE06": 0.93, "DD-r²SCAN": 1.2, "HISS": 1.31, "r²SCAN": 0.55}, "barrier_rests_on_an_extended_curve_in": "HSE06, DD-r²SCAN, HISS and r²SCAN", "Marcus's_barrier_eV": {"HSE06": 0.05, "DD-r²SCAN": 0.11, "HISS": 0.07, "r²SCAN": 0.09}, "emitted_light_eV": {"HISS": 0.56}, "its_width_at_0_K_eV": {"HISS": 0.42}, "absorbed_light_that_frees_the_carrier_eV": {"HSE06": 1.62, "DD-r²SCAN": 1.95, "HISS": 2.2, "r²SCAN": 0.83}, "doubts_on_the_cross_section": "A value over 3.2e-14 cm² passes what s-wave scattering allows at 300 K, so it only shows that the capture is very fast.", "direct_multiphonon_cross_section_at_300_K_cm²": {"HSE06": 2.1e-13, "DD-r²SCAN": 3.6e-14, "HISS": 1.4e-13, "r²SCAN": 1.1e-13}, "its_range_among_the_hybrids_in_decades": 0.8, "in_HSE06": {"coupling_eV_per_u½Å": 0.12, "coupling_taken_at": "Be_Ga–Mg_Ga(-1)", "Sommerfeld_factor_at_300_K": 23.0, "coefficient_at_300_K_cm³_per_s": 2.1e-06, "cross_section_cm²": {"150 K": 3.2e-13, "450 K": 2e-13}, "its_activation_energy_near_300_K_eV": -0.01}}, "agreement_between_methods": {"the_level_lies": {"in the gap's lower half": "HSE06, DD-r²SCAN, HISS and r²SCAN"}, "the_lower_barrier_on_the_curves_is": {"the hole's": "HSE06, DD-r²SCAN and HISS"}, "the_electron's_capture_is": {"inverted": "HSE06, DD-r²SCAN, HISS and r²SCAN"}, "the_hole's_capture_is": {"inverted": "HSE06, DD-r²SCAN, HISS and r²SCAN"}, "range_of_λ_among_the_hybrids_as_percent_of_its_mean": 34}, "atoms_in_HSE06": {"orbital_that_takes_the_carrier": "By Löwdin's projections at x = 0.5 and one k-point, which can make like atoms differ, it has 53% on N3 (mostly p) and 9% on N4 (mostly p), and 5% on the half of the atoms that is furthest from the defect.", "bonds_and_near_distances_that_change_most_Å_from_-1_to_-2": ["N3–Mg1 2.213 → 2.033", "N3–Be1 1.825 → 1.748", "Ga1–N3 1.969 → 1.901", "N3–Ga2 1.961 → 1.893", "N1–Be1 1.792 → 1.859", "N2–Be1 1.800 → 1.864"], "columns": "atom | place at x = 0, in Å from the defect's middle | move to x = 1, in Å | moments at x = 0 and 1, in μB | Bader charges likewise", "nearest_atoms": ["Be1 | -0.79 -1.40 0.02 | -0.05 0.09 -0.06 | 0.01 0.00 | 1.72 1.72", "Mg1 | 0.79 1.40 -0.02 | -0.06 -0.03 -0.02 | 0.04 0.00 | 1.68 1.69", "N1 | 0.68 -2.20 -0.61 | 0.00 0.01 -0.01 | 0.00 0.00 | -1.81 -1.79", "N2 | -0.82 -1.34 1.82 | -0.01 0.01 0.00 | 0.00 0.00 | -1.81 -1.79", "N3 | -0.99 0.27 -0.68 | 0.09 0.06 0.04 | 0.62 0.00 | -1.49 -1.95", "N4 | -2.31 -2.19 -0.63 | -0.02 -0.04 0.00 | 0.09 0.00 | -1.75 -1.79", "N5 | 2.43 0.45 -0.69 | 0.01 0.01 0.00 | 0.02 0.00 | -1.81 -1.80", "N6 | 0.76 1.42 2.00 | 0.01 0.01 0.01 | 0.02 0.00 | -1.80 -1.80", "N7 | 0.75 3.32 -0.69 | 0.01 0.01 0.00 | 0.02 0.00 | -1.81 -1.80", "Ga1 | -0.83 0.47 -2.63 | -0.01 -0.01 0.10 | 0.02 0.00 | 1.67 1.66", "Ga2 | -2.44 1.41 -0.01 | 0.06 -0.06 -0.03 | 0.02 0.00 | 1.67 1.67", "N8 | -4.02 0.51 -0.67 | -0.01 0.00 0.00 | 0.03 0.00 | -1.68 -1.70"]}, "curves_in_HSE06": {"columns": "x | Q in u½Å | the cell's energy in eV above its own minimum, of Be_Ga–Mg_Ga(-1) | of Be_Ga–Mg_Ga(-2). Brackets mark a point that the curve leaves out, as one charge's electrons are changing their state there or before it, and a dash one that wasn't obtained.", "points": ["-2.51 | -3.59 | 2.586 | 5.610", "-1.82 | -2.61 | 1.392 | 3.829", "-1.19 | -1.71 | 0.600 | 2.418", "-0.60 | -0.86 | 0.151 | 1.345", "0.00 | 0.00 | 0.000 | 0.549", "0.25 | 0.36 | 0.025 | 0.315", "0.50 | 0.72 | 0.094 | 0.143", "0.75 | 1.07 | 0.196 | 0.036", "1.00 | 1.43 | (0.309) | 0.000", "1.49 | 2.14 | (0.568) | 0.150", "1.98 | 2.83 | – | 0.617", "2.45 | 3.50 | – | 1.421", "2.92 | 4.18 | – | 2.627"]}, "host_crystal": {"primitive_cell_Å": ["3.1839 0.0000 0.0000", "-1.5920 2.7574 0.0000", "0.0000 0.0000 5.1846"], "supercell_matrix": [[3, -1, 1], [-2, -3, 2], [1, -2, -2]], "nearest_image_Å": 12.6, "means_over_directions_in_r²SCAN": {"optical_permittivity": 5.43, "static_permittivity": 9.95, "mean_longitudinal_optical_phonon_meV": 91}, "masses_of_one_band_and_valley_in_HSE06": {"electron": {"density_of_states": 0.2, "harmonic_mean": 0.2}, "hole": {"density_of_states": 1.4, "harmonic_mean": 0.51}}}, "notes_on_the_results": {"notes_with_values_in_HSE06_unless_they_name_another_method": ["In the search for starts this pair at -2 lay above its separated parts at every Fermi level, so there it isn't bound, and would last only while they can't move."]}, "run_times": ["HSE06 relaxation and search for lower electronic states in our DFT code, 3 runs (156 atoms): 21 to 25 s each on one H100.", "HSE06 in our DFT code: both charges' relaxations, the points of both curves, and the searches for lower electronic states (156 atoms): 181 s on one H100.", "HSE06 relaxation of the perfect supercell, and band edges in the primitive cell, in our DFT code (156 atoms): 19 s on one H200.", "HSE06 electron–phonon couplings with the band edges in our DFT code (156 atoms): 128 s on one H100.", "DD-r²SCAN in our DFT code: both charges' relaxations, the points of both curves, and the searches for lower electronic states (156 atoms): 192 s on one H100.", "DD-r²SCAN relaxation of the perfect supercell, and band edges in the primitive cell, in our DFT code (156 atoms): 17 s on one H200.", "HISS in our DFT code: both charges' relaxations, the points of both curves, and the searches for lower electronic states (156 atoms): 259 s on one H100.", "HISS relaxation of the perfect supercell, and band edges in the primitive cell, in our DFT code (156 atoms): 28 s on one H200.", "r²SCAN in our DFT code: both charges' relaxations, the points of both curves, and the searches for lower electronic states (156 atoms): 689 s on 32 vCPUs (Intel Xeon 6975P-C).", "r²SCAN relaxation of the perfect supercell, and band edges in the primitive cell, in our DFT code (156 atoms): 12 s on one H200."]}